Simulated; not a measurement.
{"formula": "Cu6AuSi", "space_group": "P-6m2", "property": "plasma frequency and Fermi velocity", "method": {"name": "r²SCAN", "program": "The DFT code and BoltzTraP2 26.3.1", "known_error": "In our tests on 28 metals, its plasma frequencies missed the measured ones by 13% in the median and were mostly too high, most of all in the magnets Fe and FeSn, at 1.7 and 2.6 times the measured."}, "notes": ["BoltzTraP2 interpolated the bands from 432 irreducible k-points. The sums over the Fermi surface are at 300 K, without spin–orbit coupling. The plasma frequency is Drude's, unscreened. All electrons are taken to have one mean free path λ, which isn't calculated. Correlations that make electrons heavier are left out."], "values": {"plasma_frequency_eV": 5.92, "rms_fermi_velocity_1e5_m_per_s": 7.56, "resistivity_times_mean_free_path_1e-16_ohm_m2": 11.6, "lowest_plasma_frequency_eV": 5.28, "highest_plasma_frequency_eV": 7.02, "resistivity_times_mean_free_path_along_best_axis_1e-16_ohm_m2": 8.15, "resistivity_times_mean_free_path_along_worst_axis_1e-16_ohm_m2": 14.6}, "structure": {"cell": {"a": 5.21, "c": 4.22}, "sites": [["Cu", "3j", 0.4977, 0.5023, 0], ["Cu", "3k", 0.827, 0.173, 0.5], ["Au", "1a", 0, 0, 0], ["Si", "1d", "1/3", "2/3", 0.5]], "relaxed_in": "r²SCAN", "starting_structure": "a calculated one from the Alexandria database"}, "ground_state": {"method": "r²SCAN", "program": "dft", "energy_above_hull_meV_per_atom": 40, "magnetic_order": "none"}, "notes_on_the_results": {"notes": ["The plasma frequency is 5.28 eV in the ab plane and 7.02 along c, with a root mean square of 5.92. On their own k-mesh, these sums have 0.29 states per eV and atom at the Fermi level.", "The resistivity times λ is 14.6 × 10⁻¹⁶ Ω m² in the ab plane and 8.15 along c, with a harmonic mean of 11.6."]}, "run_times": {"this_property": ["r²SCAN single point with band energies, 2 runs (8 atoms, 640 k-points): 24 s (bands at 72 k-points) and 39 s (bands at 189 k-points) on 4 vCPUs (Intel Xeon).", "r²SCAN single point with band energies, 3 runs (8 atoms, 640 k-points): from 11 s (bands at 320 k-points) to 17 s (bands at 432 k-points) on 16 vCPUs (AMD EPYC), summing to 41 s.", "BoltzTraP2, band interpolation and Boltzmann transport, 3 runs (8 atoms, 5 bands): from 10 s (189 irreducible k-points) to 12 s (432 irreducible k-points) on 4 vCPUs (Intel Xeon), summing to 33 s.", "Together these used 17 vCPU-minutes."]}}